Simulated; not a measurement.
{"formula": "Ag2B2Se3S", "space_group": "C2", "property": "second-order optical susceptibility", "method": {"name": "r²SCAN perturbation theory to third order, for the electrons at low frequency with the ions held", "program": "The DFT code, with our own scripts for the figures over directions", "known_error": "In our tests on 17 crystals with gaps over 1.5 eV in r²SCAN, a main entry was typically 15% from the one measured with infrared light and at worst 3 times it, in NaNO₂, and small entries were far rougher."}, "notes": ["The response has local fields but no excitons, and keeps r²SCAN's own gap, which is about 2.1 eV on its k-mesh, though a mesh can miss the band edges.", "d is half of χ⁽²⁾, in Voigt's notation with x along a, y along b and z normal to both. Symmetry, and Kleinman's at low frequency, gives the entries that aren't listed, and all change sign in the inverted crystal.", "A powder's d is Kurtz and Perry's root mean square over orientations, which ignores phase matching. The largest d is a size, without its sign.", "Miller's ratio is the powder's d over the cube of the mean linear susceptibility.", "The remaining notes are on the crystal's structure and ground state.", "r²SCAN puts Cu's and Ag's filled d levels too high, so such a compound's gap is typically 0.6 to 1.1 eV too narrow, and can close."], "caution": "The crystal's structure or ground state is in some doubt; see the notes after the results.", "structure": {"cell": {"a": 10.327, "b": 5.816, "c": 5.63, "beta": 120.14}, "sites": [["Ag", "4c", 0.1112, 0, 0.8799], ["B", "4c", 0.1215, 0.4686, 0.3835], ["Se", "2a", 0, 0.6316, 0], ["Se", "4c", 0.2601, 0.2323, 0.3364], ["S", "2b", 0, 0.3084, 0.5]], "relaxed_in": "r²SCAN", "starting_structure": "a guess, made by putting other elements into a known structure and scaling its cell"}, "values": {"powder_d_pm_per_V": 21.4, "largest_d_with_pump_and_harmonic_polarised_alike_pm_per_V": 36.3, "light_polarised_for_that_d": "at θ = 41° from z and φ = 68° from x", "d_pm_per_V": {"d23": 25.5, "d14": 13.5, "d16": -12.2, "d22": 8.95}, "refractive_indices_for_light_polarised": {"at θ = 87° from z and φ = 0° from x": 2.694, "along b": 2.867, "at θ = 3° from z and φ = 180° from x": 2.877}, "miller_ratio_pm_per_V": 0.065}, "ground_state": {"method": "r²SCAN", "program": "dft", "energy_above_hull_meV_per_atom": 64, "magnetic_order": "none"}, "notes_on_the_results": {"notes": ["The remaining notes are on the crystal's structure and ground state.", "The crystal's relaxation moved far from the starting structure."]}, "run_times": {"this_property": ["r²SCAN DFPT Raman tensors and χ⁽²⁾ with their ground state (8 atoms, 4×4×4 k-mesh, 7×7×7 k-mesh for the density and further k-points of its own for the field's response): 7.1 min on 16 vCPUs (AMD EPYC)."]}}